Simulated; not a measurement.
{"formula": "In6IrSe2S", "space_group": "P1", "property": "plasma frequency and Fermi velocity", "method": {"name": "r²SCAN+rVV10", "program": "The DFT code and BoltzTraP2 26.3.1", "known_error": "In our tests on 28 metals, its plasma frequencies missed the measured ones by 13% in the median and were mostly too high, most of all in the magnets Fe and FeSn, at 1.7 and 2.6 times the measured."}, "notes": ["BoltzTraP2 interpolated the bands from 404 irreducible k-points. The sums over the Fermi surface are at 300 K, without spin–orbit coupling. The plasma frequency is Drude's, unscreened. All electrons are taken to have one mean free path λ, which isn't calculated. Correlations that make electrons heavier are left out."], "structure": {"cell": {"a": 6.523, "b": 6.718, "c": 7.657, "alpha": 104.98, "beta": 98.49, "gamma": 118.76}, "sites": [["In", "1a", 0, 0, 0], ["In", "1a", 0.0076, 0.3456, 0.4286], ["In", "1a", 0.3634, 0.9769, 0.3248], ["In", "1a", 0.4192, 0.4727, 0.9229], ["In", "1a", 0.4986, 0.0811, 0.9335], ["In", "1a", 0.7602, 0.7935, 0.4397], ["Ir", "1a", 0.6638, 0.9243, 0.1609], ["Se", "1a", 0.4711, 0.4316, 0.5488], ["Se", "1a", 0.9083, 0.2299, 0.7506], ["S", "1a", 0.1595, 0.796, 0.5649]], "relaxed_in": "r²SCAN+rVV10", "starting_structure": "a calculated one from the Alexandria database"}, "values": {"plasma_frequency_eV": 1.78, "rms_fermi_velocity_1e5_m_per_s": 3.57, "resistivity_times_mean_free_path_1e-16_ohm_m2": 61.1, "lowest_plasma_frequency_eV": 1.09, "highest_plasma_frequency_eV": 2.57, "resistivity_times_mean_free_path_along_best_axis_1e-16_ohm_m2": 33.3, "resistivity_times_mean_free_path_along_worst_axis_1e-16_ohm_m2": 123}, "ground_state": {"method": "r²SCAN+rVV10", "program": "dft", "energy_above_hull_meV_per_atom": 126, "magnetic_order": "none"}, "notes_on_the_results": {"notes": ["The plasma frequency is 2.57 eV at 15° from a, 1.29 at 5° from [01−1] and 1.09 at 21° from [111], with a root mean square of 1.78. On their own k-mesh, these sums have 0.26 states per eV and atom at the Fermi level.", "The resistivity times λ is 33.3 × 10⁻¹⁶ Ω m² at 11° from a, 91.5 at 7° from [01−1] and 123 at 18° from [111], with a harmonic mean of 61.1."]}, "run_times": {"this_property": ["r²SCAN+rVV10 single point with band energies, 3 runs (10 atoms, 180 k-points): from 28 s (bands at 148 k-points) to 40 s (bands at 320 k-points) on 16 vCPUs (AMD EPYC), summing to 1.7 min.", "BoltzTraP2, band interpolation and Boltzmann transport, 2 runs (10 atoms, 2 bands): 2 s (148 irreducible k-points) and 3 s (404 irreducible k-points) on 4 vCPUs (AMD EPYC).", "Together these used 27 vCPU-minutes."]}}